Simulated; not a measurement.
{"formula": "CsRb2TaPo4", "space_group": "I-42m", "property": "refractive index and optical absorption", "method": {"name": "r²SCAN+rVV10 by independent particles, moved to HSE06's gap, without excitons, local fields, phonons or spin–orbit coupling", "program": "dft", "known_error": "In our tests on 54 crystals with direct gaps over 1.2 eV, it missed the refractive index measured below the gap by 3% on average, while Abbe numbers were about a quarter too high, and absorption near the edge was often only half the measured."}, "notes": ["If p, d or f levels of Po form a band edge, spin–orbit coupling mixes them, which can brighten a weak or forbidden transition, though not one that parity forbids, and can shrink the spread between polarisations.", "The onsets share the error of HSE06's gap. We have no test against measurement on compounds of Po or At, and in our tests on 56 of Tl, Pb or Bi, HSE06 without spin–orbit coupling missed the measured gap by 0.5 eV on average, and was usually too wide.", "Coordinates of k are in the reciprocal axes of the conventional cell.", "The remaining notes are on the crystal's structure and ground state.", "One compound that might be among its lowest competing phases, Ta₂₁Po₁₃ (structure by analogy, space group P6mm, with 136 atoms in its primitive cell), went uncalculated, so the energy above the hull may be too low.", "Nearly all the compounds of Po from which the hull is built are copies of like elements' compounds, so a missing competing phase is likelier than usual.", "Without spin–orbit coupling, the gap in r²SCAN+rVV10 of a compound of Pb, Bi or Po can be far wider than the real one, as it is in PbTe and Bi₂Te₃.", "With spin–orbit coupling a gap in r²SCAN+rVV10 is usually too narrow, so it needn't be nearer the real one than the gap without."], "caution": "Some of these results are doubtful; see the notes after them.", "structure": {"cell": {"a": 8.872, "c": 9.256}, "sites": [["Cs", "2a", 0, 0, 0], ["Rb", "4c", 0, 0.5, 0], ["Ta", "2b", 0, 0, 0.5], ["Po", "8i", 0.1762, 0.1762, 0.3304]], "relaxed_in": "r²SCAN+rVV10", "starting_structure": "a guess, made by putting other elements into another crystal's structure, with its cell estimated from like compounds, by learned potentials and a fit to DFT's volumes"}, "values": {"refractive_index_at_long_wavelengths": 2.43, "electronic_permittivity": 5.92, "refractive_index_at_589_nm": 2.94, "refractive_index_at_589_nm_by_polarisation": {"across c": 2.95, "along c": 2.91}, "birefringence_at_long_wavelengths": 0.023, "birefringence_at_589_nm": 0.043, "abbe_number": null, "onset_of_direct_absorption_at_1_per_μm_eV": 1.75, "onset_above_band_gap_eV": 0.05, "onset_of_direct_absorption_at_10_per_μm_eV": 2.24, "direct_absorption_at_589_nm_per_μm": 7.7, "efficiency_of_an_ideal_solar_cell_0.5_μm_thick_by_direct_absorption_percent": 27.1}, "ground_state": {"method": "r²SCAN+rVV10", "program": "dft", "energy_above_hull_meV_per_atom": 24, "magnetic_order": "none"}, "notes_on_the_results": {"notes": ["Every transition is moved up by 0.39 eV, which makes the least direct gap 1.70 eV, as in HSE06. That is also its band gap.", "The transition across r²SCAN+rVV10's least direct gap, at the zone-boundary point k = (0, 0, 1), is weak: its Kane energy 2|p|²/m is 0.78 eV, as a mean over polarisations (0.00 across c and 2.3 along c). The first transition at that point whose mean Kane energy is 1 eV or more lies 0.17 eV higher.", "Some polarisation reaches 1 per μm at 1.70 eV, and at 1.84 eV all of them do, a spread of 0.14 eV. By axis, it is first reached at 1.84 eV across c and 1.70 eV along c.", "Up to 9 eV, the mean ε₂, smoothed by 0.1 eV, has peaks of 7.0 at 3.4 eV, 6.8 at 4.0 eV and 9.3 at 6.0 eV.", "Light of 589 nm lies above the direct gap, so the index there is the real part of a complex one, which we haven't tested and which can change fast with the wavelength. The mean index doesn't rise from 656 nm to 486, where it is 2.94 and 2.91, so it has no Abbe number.", "Sunlight (AM1.5G) offers 22.6 mA/cm² above the band gap of 1.70 eV, of which a film 500 nm thick on a mirror, with no reflection at its front, absorbs 21.1. With only the radiative loss of a perfect absorber with that gap, a film's efficiency would be 27.1%.", "Spin–orbit coupling, which is left out, narrows the least direct gap by 0.47 eV, and may move the onsets by as much. The absorption at 589 nm could then be much stronger. A solar cell's efficiency could be far from this one."]}, "run_times": {"this_property": ["HSE06 single point with band energies (8 atoms, 45 k-points, bands at 3 k-points): 84 s on 16 vCPUs (Intel Xeon).", "r²SCAN+rVV10 single point with independent-particle optics, 2 runs (8 atoms, 75 k-points): 25 s (1 k-point for the optics, 21 empty bands) and 5.4 min (65 empty bands, k·p interpolation between the k-points) on 4 vCPUs (AMD EPYC).", "Together these used 46 vCPU-minutes."]}}